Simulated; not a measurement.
{"formula": "TlMgPuCl6", "space_group": "P-31c", "property": "band gap", "method": {"name": "HSE06, without phonons or spin–orbit coupling", "program": "dft", "known_error": "We have no test on such magnets, and in our tests on four magnetic dioxides of actinides HSE06 missed the measured gap by 0.3 eV on average."}, "notes": ["Spin–orbit coupling, which is left out, splits a partly filled f shell, and may change this gap markedly.", "The remaining notes are on the crystal's structure and ground state.", "A partly filled 5f shell has several states in r²SCAN, and a calculation can end in one that is up to 0.1 eV per atom above the lowest, with another gap and another ranking of the magnetic orders.", "r²SCAN puts the filled 5f levels of plutonium too high and the empty ones too low, so the real gap may be much wider than r²SCAN's, as it was by 1.5 to 2 eV in our tests of three dioxides.", "r²SCAN+rVV10 can choose the wrong magnetic order, or give one to a crystal that really has none."], "caution": "The crystal's structure or ground state is in some doubt; see the notes after the results.", "structure": {"cell": {"a": 6.877, "c": 13.159}, "sites": [["Tl", "2b", 0, 0, 0], ["Mg", "2c", "1/3", "2/3", 0.25], ["Pu", "2d", "2/3", "1/3", 0.25], ["Cl", "12i", 0.0238, 0.3852, 0.1387]], "relaxed_in": "r²SCAN+rVV10", "starting_structure": "a calculated one from the Alexandria database"}, "values": {"band_gap_eV": 3.6, "gap_type": "direct", "valence_top_at": "M", "conduction_bottom_at": "M", "least_direct_gap_eV": 3.6, "band_gap_with_spin_orbit_eV": null}, "ground_state": {"method": "r²SCAN+rVV10", "program": "dft", "energy_above_hull_meV_per_atom": 63, "band_gap_eV": 1.09, "band_gap_with_spin_orbit_eV": 0.94, "magnetic_order": "ferromagnetic", "kind_of_order_is_decided_in_this_method": false}, "notes_on_the_results": {"notes": ["Both edges belong to the majority spin.", "HSE06 with spin–orbit coupling isn't set up here for magnets. The change that the coupling makes in r²SCAN+rVV10 would leave a gap of 3.46 eV, but what it does to this partly filled shell there needn't hold in HSE06.", "The remaining notes are on the crystal's structure and ground state.", "The ground state's moments on plutonium are the spins alone, without the orbital moments that spin–orbit coupling brings. The real moments on plutonium, and their order, may be quite different, or they may vanish.", "The magnetic order is undecided, since the lowest states are too close to rank with confidence.", "A distortion to a lower symmetry strains the crystal by up to 0.2% and shifts atoms by up to 0.02 Å, which is averaged out in the structure that is given."]}, "run_times": {"this_property": ["HSE06 single point with band energies (18 atoms, 18 k-points, bands at 5 k-points, spin-polarised): 13 min on 16 vCPUs (Intel Xeon).", "HSE06 single point with band energies (18 atoms, 18 k-points, bands at 5 k-points, spin-polarised): 9.5 min on 32 vCPUs (Intel Xeon).", "PBEsol+U single point, 2 runs (18 atoms, 9 k-points, spin-polarised): 28 to 50 s each on 4 vCPUs (Intel Xeon).", "PBEsol+U search for the lowest filling of the orbitals (18 atoms, 9 k-points, spin-polarised, light settings): 2.1 min on 4 vCPUs (Intel Xeon).", "Together these used 8.8 vCPU-hours."]}}